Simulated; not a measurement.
{"formula": "AgPtO2", "space_group": "C2/m", "property": "refractive index and optical absorption", "method": {"name": "r²SCAN by independent particles, moved to HSE06's gap, without excitons, local fields, phonons or spin–orbit coupling", "program": "dft", "known_error": "In our tests on 54 crystals with direct gaps over 1.2 eV, it missed the refractive index measured below the gap by 3% on average, while Abbe numbers were about a quarter too high, and absorption near the edge was often only half the measured."}, "notes": ["The onsets share the error of HSE06's gap. We have no test on such crystals, and in our tests on nine compounds of Pd, Pt or Ir without moments, none an oxide, fluoride or chloride, HSE06 missed the measured gap by 0.3 eV on average, either way.", "Coordinates of k are in the reciprocal axes of the conventional cell.", "The remaining notes are on the crystal's structure and ground state.", "r²SCAN puts Cu's and Ag's filled d levels too high, so such a compound's gap is typically 0.8 to 1.5 eV too narrow, and can close."], "caution": "Some of these results are doubtful; see the notes after them.", "structure": {"cell": {"a": 10.624, "b": 3.081, "c": 6.453, "beta": 94.83}, "sites": [["Ag", "4i", 0.1387, 0, 0.449], ["Pt", "4i", 0.3842, 0, 0.0557], ["O", "4i", 0.069, 0, 0.7526], ["O", "4i", 0.1833, 0, 0.1291]], "relaxed_in": "r²SCAN", "starting_structure": "a calculated one from the Alexandria database"}, "values": {"refractive_index_at_long_wavelengths": 3.16, "electronic_permittivity": 9.98, "refractive_index_at_589_nm": 4.01, "refractive_index_at_589_nm_by_polarisation": {"along b": 3.49, "nearly perpendicular to the ab plane": 3.49, "at 9° from a": 4.9}, "birefringence_at_long_wavelengths": 0.612, "birefringence_at_589_nm": 1.409, "abbe_number": null, "onset_of_direct_absorption_at_1_per_μm_eV": 1.87, "onset_above_band_gap_eV": 0.7, "onset_of_direct_absorption_at_10_per_μm_eV": 2.01, "direct_absorption_at_589_nm_per_μm": 17, "efficiency_of_an_ideal_solar_cell_0.5_μm_thick_by_direct_absorption_percent": 13.9}, "ground_state": {"method": "r²SCAN", "program": "dft", "energy_above_hull_meV_per_atom": 51, "magnetic_order": "none"}, "notes_on_the_results": {"notes": ["Every transition is moved up by 0.95 eV, which makes the least direct gap 1.87 eV, as in HSE06. The band gap in HSE06 is 1.17 eV, and without phonons nothing is absorbed between the two.", "The transition across r²SCAN's least direct gap, at a point near k = (0.25, 0.4, −0.43), is weak: its Kane energy 2|p|²/m is 0.37 eV, as a mean over polarisations. No transition at that point up to 3.0 eV higher has a mean Kane energy of 1 eV.", "Some polarisation reaches 1 per μm at 1.87 eV, and at 1.96 eV all of them do, a spread of 0.09 eV. The first polarisation lies along b and the last at 43° from a, 90° apart.", "Up to 9 eV, the mean ε₂, smoothed by 0.1 eV, has peaks of 11 at 2.7 eV and 11 at 3.5 eV.", "Light of 589 nm lies above the direct gap, so the index there is the real part of a complex one, which we haven't tested and which can change fast with the wavelength. The mean index rises by 0.0254 from 656 to 486 nm, for an Abbe number of 118.1, which doesn't count, since the crystal absorbs at or near those wavelengths.", "Sunlight (AM1.5G) offers 41.6 mA/cm² above the band gap of 1.17 eV, of which a film 500 nm thick on a mirror, with no reflection at its front, absorbs 17.7 by direct transitions. With only the radiative loss of a perfect absorber with that gap, a film's efficiency would be 13.9%. With so indirect a gap a real film also absorbs with a phonon's help, as silicon does, and could be far more efficient. That is as uncertain as the absorption near the edge.", "The shift exceeds the gap that it corrects, so the strength of the absorption near the edge is uncertain. If p, d or f levels of Pt form a band edge, spin–orbit coupling mixes them, which can brighten a weak or forbidden transition, though not one that parity forbids, and can shrink the spread between polarisations.", "Spin–orbit coupling, which is left out, widens the band gap by 0.07 eV, but hardly changes the least direct one.", "The remaining notes are on the crystal's structure and ground state.", "Another structure of this formula, one from the Materials Project in space group P2/m, lies 28 meV per atom below the crystal."]}, "run_times": {"this_property": ["HSE06 single point with band energies (8 atoms, 144 k-points, bands at 5 k-points): 17 s on 16 vCPUs (AMD EPYC).", "r²SCAN single point with independent-particle optics (8 atoms, 384 k-points, 83 bands, k·p interpolation between the k-points): 74 s on 4 vCPUs (AMD EPYC).", "r²SCAN single point with independent-particle optics (8 atoms, 384 k-points, 1 k-point for the optics, 21 empty bands): 23 s on 4 vCPUs (AMD EPYC).", "Together these used 11 vCPU-minutes."]}}